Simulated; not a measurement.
{"formula": "NaBa2OsO6", "space_group": "Fm-3m", "property": "band gap", "method": {"name": "HSE06, without phonons or spin–orbit coupling", "program": "dft", "known_error": "In our one test on a magnet of a 4d or 5d metal HSE06's gap was about 2 eV wider than the measured one, and in 44 magnetic insulators of 3d metals it missed by 0.7 eV on average."}, "notes": ["The least direct gap is taken within one spin.", "HSE06's band edges were sought on its k-mesh, at points where the ground state's bands lie at or near their edges, and where its own levels pointed to a narrower gap. So a place that symmetry doesn't fix is usually taken from those bands, and is only rough.", "HSE06 with spin–orbit coupling isn't set up here for magnets.", "Spin–orbit coupling, which is left out, may change this gap.", "An atomic sphere holds only a third to three quarters of a 4d or 5d ion's spin.", "Coordinates of k are in the reciprocal axes of the conventional cell.", "The remaining notes are on the crystal's structure and ground state.", "Without a U, r²SCAN can turn an insulating oxide or halide with moments into a metal.", "The magnetic orders were compared without spin–orbit coupling, which is strong on Os, and can change which is lowest.", "r²SCAN can give a metal moments that are too large, or that the real one lacks, and can choose the wrong order."], "caution": "Some of these results are doubtful; see the notes after them.", "values": {"band_gap_eV": 1.12, "gap_type": "between opposite spins", "valence_top_at": "near k = (0.4, 0.4, 0)", "conduction_bottom_at": "X", "least_direct_gap_eV": 1.16, "least_direct_gap_at": "near k = (0.53, 0.27, 0.27)", "band_gap_with_spin_orbit_eV": null, "sizes_of_the_largest_moments_within_atomic_spheres_μB": {"Os": 0.43}}, "structure": {"cell": {"a": 8.278}, "sites": [["Na", "4a", 0, 0, 0], ["Ba", "8c", 0.25, 0.25, 0.25], ["Os", "4b", 0.5, 0.5, 0.5], ["O", "24e", 0.2728, 0, 0]], "relaxed_in": "r²SCAN", "starting_structure": "a measured one from the Crystallography Open Database"}, "ground_state": {"method": "r²SCAN", "program": "dft", "energy_above_hull_meV_per_atom": 0, "band_gap_eV": 0.0, "band_gap_with_spin_orbit_eV": 0.0, "magnetic_order": "ferromagnetic"}, "notes_on_the_results": {"notes": ["The valence top is in the majority spin, and the conduction bottom in the other.", "HSE06's state is the lower of two that were found with the d or f orbitals filled differently, by 24 meV per atom.", "HSE06 can hold up moments and open a false gap in a compound of a 4d or 5d metal that is really a metal, as many ruthenates and molybdates are.", "The structure was relaxed as a metal's, since r²SCAN leaves it no gap.", "The remaining notes are on the crystal's structure and ground state.", "The Os ions lie on a symmetry axis and, by a rough count from the net moment, may have their d level partly filled. Uniform strains that split it led to no clearly lower state, but no run started from a Jahn–Teller distortion that alternates from ion to ion. So r²SCAN could have missed a gap that needs such a distortion, or an order of the orbitals or charges."]}, "run_times": {"this_property": ["HSE06 single point with band energies, 3 runs (10 atoms, 5×5×5 k-mesh, spin-polarised): from 90 s (bands at 4 k-points) to 4.4 min (bands at 14 k-points) on 16 vCPUs (AMD EPYC), summing to 7.8 min.", "PBEsol+U single point, 3 runs (10 atoms, 16 k-points, spin-polarised): 3 to 5 s each on 4 vCPUs (AMD EPYC), summing to 12 s.", "PBEsol+U search for the lowest filling of the orbitals (10 atoms, 16 k-points, spin-polarised, light settings): 27 s on 4 vCPUs (AMD EPYC).", "PBEsol+U single point (10 atoms, 16 k-points, spin-polarised): 4 s on 4 vCPUs (AMD EPYC).", "Together these used 2.1 vCPU-hours."]}}